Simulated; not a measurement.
{"formula": "V2O3", "space_group": "C2/c", "property": "relaxed structure and formation energy", "method": {"name": "r²SCAN+U (U = 1 eV on V)", "program": "dft", "known_error": "On oxides and halides with a U in our tests, it missed measured formation enthalpies by 0.03 eV per atom and volumes by 1% on average."}, "notes": ["A learned potential took the relaxation's first steps, and DFT finished it. No distortion of lower symmetry was looked for, except any that an order of spins or orbitals brings, so the crystal may be unstable against one.", "The hull is built from a list of measured and predicted phases of these elements, in the same method. Most of those were relaxed by a learned potential and then loosely by DFT, which in a few left the potential's cell as it was.", "The energies of the metals with a U, and of O₂, F₂ and Cl₂, each have a shift that is fitted to measured formation enthalpies.", "A label such as O1 counts that element's sites, in the structure's order.", "The formation energy is relative to V's fitted energy and O₂'s fitted energy.", "The relaxed crystal is itself among the listed phases, one from the Materials Project.", "Its gap is called direct or indirect in the zone of the magnetic cell, which is twice as large as the crystal's primitive cell and folds its bands.", "In our tests on oxides, the gap in r²SCAN with a U missed measured ones by 0.5 eV on average, and was about as often too wide as too narrow.", "r²SCAN+U can choose the wrong magnetic order, or give one to a crystal that really has none."], "caution": "Some of these results are doubtful; see the notes after them.", "structure": {"cell": {"a": 8.631, "b": 5.074, "c": 5.545, "beta": 123.34}, "sites": [["V", "8f", 0.0955, 0.2469, 0.0482], ["O", "4e", 0, 0.0696, 0.25], ["O", "8f", 0.1527, 0.4, 0.7579]], "relaxed_in": "r²SCAN+U (U = 1 eV on V)", "before_relaxation": {"source": "a measured one from the Crystallography Open Database", "space_group": "C2/c", "cell": {"a": 8.61, "b": 5.003, "c": 5.543, "beta": 122.98}, "sites": [["V", "8f", 0.0949, 0.241, 0.0466], ["O", "4e", 0, 0.067, 0.25], ["O", "8f", 0.157, 0.405, 0.762]]}}, "values": {"formation_energy_eV_per_atom": -2.517, "energy_above_hull_meV_per_atom": 0, "band_gap_eV": 0.77, "gap_is_direct": false, "least_direct_gap_eV": 0.87, "density_g_per_cm3": 4.91, "volume_Å3_per_atom": 10.14, "magnetic_order": "antiferromagnetic", "kind_of_order_is_decided_in_this_method": false, "net_moment_μB_per_formula_unit": 0.0, "dimensions_of_bonding": 3, "is_polar": false, "nearest_neighbours_Å": {"V–O": 1.94}, "neighbours": {"V": "6 O at 1.94 to 2.12 Å [VO₆ octahedron, angles 78 to 102°]", "O1": "4 V (2 at 1.94 and 2 at 2.12 Å)", "O2": "4 V at 1.97 to 2.08 Å"}, "shortest_distances_of_other_pairs_Å": {"V–V": 2.77}, "lowest_mixture_of_other_formulas": [{"formula": "V3O5", "space_group": "P-1", "share_of_atoms": 0.533, "formation_energy_eV_per_atom": -2.519, "structure_is_from": "the Materials Project"}, {"formula": "V3O4", "space_group": "I4_1md", "share_of_atoms": 0.467, "formation_energy_eV_per_atom": -2.413, "structure_is_by_analogy": true}], "energy_above_that_mixture_meV_per_atom": -47}, "measured": ["Measured at an unlisted temperature: a = 8.610 Å, b = 5.003 Å, c = 5.543 Å and β = 122.98° (Rozier et al., Zeitschrift für anorganische und allgemeine Chemie 628, 1236, 2002; COD 1532125). The relaxed volume is 1.3% larger. In the measured cell, the relaxed fractional coordinates put every atom within 0.04 Å of its measured place.", "The measured band gap is 0.6 eV, at an unstated temperature, taken here to be of the form with space group C2/c (quoted by Kuklin et al., Molecules, 2022).", "The measured optical gap is about 0.5 eV, at 100 K, by reflectance and ellipsometry, on a polycrystalline film, taken here to be of the form with space group C2/c (Qazilbash et al., arXiv:0803.2739, 2008).", "The measured magnetic order is antiferromagnetic, in alternating ferromagnetic layers normal to the 5.0 Å axis, at 77 K, by neutron diffraction, on a powder and single crystals (Moon, Journal of Applied Physics, 1970).", "The measured ordered moment of its V atoms is 1.2 μB, at a low temperature, by neutron diffraction, on a powder and single crystals (Moon, Journal of Applied Physics, 1970).", "The measured Néel temperature is about 154 K, on cooling, against 170 K on warming, by neutron diffraction, on a powder and single crystals (Moon, Journal of Applied Physics, 1970).", "The measured direction of the moments is perpendicular to the 5.0 Å axis, about 71° from the rhombohedral phase's threefold axis, at a low temperature, by neutron diffraction, on a powder and single crystals (Moon, Journal of Applied Physics, 1970).", "A measured gap includes the effects of vibrations and of spin–orbit coupling, which usually narrow it, and an optical one is lower again by the exciton's binding. Where the gap is indirect, a value that isn't said to be direct or indirect may be the lowest direct gap.", "A real order can be non-collinear, or repeat over a longer distance than any of the few arrangements that are calculated.", "An ordered moment that is measured by neutrons includes the orbital part, and in an antiferromagnet is lowered by zero-point fluctuations of the spins, while a calculated one is the spin within a sphere.", "Measured on V2O3 (corundum, R-3c): density 5.0216 g/cm³ (298 K, X-ray diffraction).", "Measured on V2O3 (R-3c): density 4.87 g/cm³ (293 K).", "Measured on V2O3 (karelianite, R-3c): density 5.0216 g/cm³ (X-ray density).", "Measured on V2O3 (R-3c): formation enthalpy -1210 kJ/mol (298 K).", "Measured on V2O3 (hexagonal, R-3c): formation enthalpy -1218.8 kJ/mol (298 K).", "Measured: optical gap 0.66 eV (monoclinic, low-temperature insulating phase).", "Measured: volume 10.01 Å³/atom (diffraction)."], "notes_on_the_results": {"notes": ["Another structure of this formula, one from the Materials Project in space group Ibca, lies 2 meV per atom above the crystal, which counts as a tie, and its volume is about 3% larger.", "The magnetic order is undecided, since the states that were compared may fill their orbitals differently.", "Against the structure on which the magnetic orders were first compared, the lowest one's relaxation strains the crystal by up to 2.5% and shifts atoms by up to 0.07 Å.", "Occupations of the d shells' natural orbitals, out of 1 for each spin, with U = 1 eV on V: V, majority 0.97, 0.95, 0.29, 0.22, 0.17 and minority 0.23, 0.20, 0.11, 0.08 × 2.", "The electrons with a U may settle in several states, and this is the lowest that a search found in this cell. The orbitals with a U have less symmetry than the starting structure, and the atoms were free to follow."]}, "run_times": {"relaxation_and_ground_state": ["r²SCAN+U single point, 13 runs: from 7 s (10 atoms, 320 k-points, light settings) to 92 s (10 atoms, 320 k-points, spin-polarised, light settings) on 4 vCPUs (AMD EPYC), summing to 7.5 min.", "r²SCAN+U single point, 11 runs (spin-polarised): from 14 s to 84 s (both of those: 20 atoms, 160 k-points, light settings) on 16 vCPUs, summing to 6.7 min.", "r²SCAN+U search for the lowest filling of the orbitals, 3 runs (spin-polarised, light settings): from 14 s (20 atoms, 18 k-points) to 64 s (10 atoms, 3×3×3 k-mesh) on 4 vCPUs (AMD EPYC), summing to 2.2 min.", "r²SCAN+U relaxation, 7 runs (spin-polarised): from 63 s (10 atoms, 180 k-points, 11 steps) to 6.2 min (20 atoms, 90 k-points, 25 steps) on 16 vCPUs, summing to 22 min.", "r²SCAN+U single point with band energies, 2 runs (20 atoms, 200 k-points, spin-polarised): 76 s (bands at 193 k-points) and 87 s (bands at 24 k-points) on 16 vCPUs.", "Together these used 9.0 vCPU-hours."]}}